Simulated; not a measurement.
{"formula": "TaV2O6", "space_group": "Amm2", "property": "core-level shift in X-ray photoemission", "of": {"line": "Ta 4f", "reference": "tantalum, in space group 229"}, "method": {"name": "r²SCAN without a U or spin–orbit coupling, with a core electron taken out of one atom in a supercell of 72 atoms, and the valence electrons relaxed (ΔSCF). Our own script subtracts the reference crystal's result", "program": "VASP 6.6.1", "known_error": "Our only tests on magnets were ten lines of Fe, Co, Ni, NiO, Co₃Sn₂S₂, CuBi₂O₄ and VN (to which r²SCAN gives moments), of which divalent Cu's lay 1.5 eV below the measured one, and the others from 0.7 below to 0.4 above, while in ionic oxides without moments most lines were about 1 eV too high."}, "notes": ["Counted from the valence band's top, as the known error's measurements of such crystals are too, a shift tells as much of that top as of the atom's charge. Counted from the Fermi level, as most spectra are, the line would lie higher by up to that top's real distance from the conduction band. The top is r²SCAN's, whose error differs between kinds of state, so a small shift between two crystals with unlike tops may be the functional's.", "A positive shift is a higher binding energy than the reference's. The initial-state part is from the level's depth in the ground state, and the screening part is positive where the hole is screened less well than in the reference. Satellites, vibrations and surfaces are left out.", "The level's depth is from the crystal's own cell, and the screening part from two runs of the supercell with the same settings, with the hole and without. There the hole's atom is a species of its own, and the others may have softer PAW files.", "The reference was calculated at its measured structure.", "The remaining notes are on the crystal's structure and ground state.", "In our tests on oxides, the gap in r²SCAN with a U missed measured ones by 0.5 eV on average, and was about as often too wide as too narrow.", "r²SCAN+U can choose the wrong magnetic order, or give one to a crystal that really has none.", "With a U, an order of the d orbitals can distort a crystal far more than it really does."], "caution": "Some of these results are doubtful; see the notes after them.", "structure": {"cell": {"a": 9.049, "b": 6.5, "c": 6.526}, "sites": [["Ta", "2a", 0, 0, 0], ["Ta", "2b", 0.5, 0, 0.4671], ["V", "4c", 0.1658, 0, 0.4961], ["V", "4c", 0.3328, 0, 0.9718], ["O", "2a", 0, 0, 0.2915], ["O", "2a", 0, 0, 0.684], ["O", "4c", 0.3346, 0, 0.2878], ["O", "4c", 0.3391, 0, 0.697], ["O", "4e", 0.5, 0.195, 0.9948], ["O", "8f", 0.1686, 0.1967, 0.9867]], "relaxed_in": "r²SCAN+U (U = 1 eV on V)", "starting_structure": "a calculated one from the Alexandria database"}, "values": {"binding_energy_shift_eV": null, "counted_from": "the valence band's top", "reference_counted_from": "the Fermi level"}, "ground_state": {"method": "r²SCAN+U", "program": "our DFT code", "energy_above_hull_meV_per_atom": 7, "magnetic_order": "ferromagnetic"}, "notes_on_the_results": {"notes": ["Without any hole, VASP's electrons ended with other moments or a much narrower gap, and so not in the crystal's own state. These numbers are that other state's, and aren't counted as this crystal's values.", "These are the figures that aren't counted. Ta1: 24.99 eV, which is 3.39 higher than in tantalum: +2.42 from the level's depth in the ground state, and +0.97 from the screening of the hole. Ta2: 25.04 eV, which is 3.44 higher than in tantalum: +2.43 from the level's depth in the ground state, and +1.01 from the screening of the hole. Their mean over the atoms is 25.01 eV, which is 3.41 higher than in tantalum: +2.43 from the level's depth in the ground state, and +0.99 from the screening of the hole.", "The spins were started in the crystal's ferromagnetic order, but without its U. The reference, tantalum, is calculated with no moments allowed, so any shift includes what the moments themselves do.", "The permittivity couldn't be calculated, so the supercell is left charged, with no correction for that. The energies may be too low by 0.1 to 0.3 eV.", "The remaining notes are on the crystal's structure and ground state.", "The crystal's relaxation began in space group P4_2/mnm with 18 atoms in the primitive cell, and didn't keep that symmetry."]}, "run_times": {"this_property": ["VASP, r²SCAN ground state with its core levels, 2 runs: 19 s (1 atom, 23×23×23 k-mesh) and 8.9 min (18 atoms, 196 k-points, spin-polarised) on 16 vCPUs (AMD EPYC).", "VASP, r²SCAN ΔSCF core-level binding energy from a ground state and a core-hole run, 3 runs: from 5.0 min (27 atoms, 4×4×4 k-mesh) to 32 min (72 atoms, 16 k-points, spin-polarised) on 16 vCPUs, summing to 60 min.", "Together these used 18 vCPU-hours.", "Its runs, timed or not, include those on its reference."]}}